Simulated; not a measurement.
{"formula": "C2H10GaN", "space_group": "C2/c", "property": "effective masses", "method": {"name": "r²SCAN+rVV10 without spin–orbit coupling or phonons, as the bare bands' conductivity masses, averaged over each edge's carriers at 300 K", "program": "The DFT code and BoltzTraP2 26.3.1"}, "notes": ["A carrier's mass is the harmonic mean over directions.", "The distance to the next band is the least at one k-point, among the states within 0.1 eV of the edge.", "Coordinates of k are in the reciprocal axes of the conventional cell.", "The remaining notes are on the crystal's structure and ground state.", "In a crystal of molecules, the gap in r²SCAN+rVV10 was typically 35 to 45% narrower than by G₀W₀ in our tests."], "caution": "Some of these results are doubtful; see the notes after them.", "values": {"electron_mass_mₑ": 1.0, "electron_masses_by_direction_mₑ": {"at 14° from c": 0.61, "along b": 1.6, "at 14° from the normal to the bc plane": 1.6}, "electron_density_of_states_mass_mₑ": 1.8, "effective_density_of_conduction_states_at_300_K_per_cm3": 6.2e+19, "conduction_bottom_at": "near k = (1, 0.07, 0)", "distance_to_the_next_conduction_band_eV": 0.04, "hole_mass_mₑ": 6.0, "hole_masses_by_direction_mₑ": {"at 7° from c": 4.1, "along b": 4.8, "at 7° from the normal to the bc plane": 21}, "hole_density_of_states_mass_mₑ": 7.3, "effective_density_of_valence_states_at_300_K_per_cm3": 5e+20, "valence_top_at": "near k = (0.15, 0, 0.17)", "distance_to_the_next_valence_band_eV": 0.0}, "structure": {"cell": {"a": 16.448, "b": 6.163, "c": 10.087, "beta": 100.77}, "sites": [["N", "8f", 0.1394, 0.239, 0.0696], ["H", "8f", 0.0312, 0.1577, 0.1394], ["H", "8f", 0.0445, 0.1915, 0.9018], ["H", "8f", 0.0633, 0.4315, 0.171], ["H", "8f", 0.0753, 0.4672, 0.9311], ["H", "8f", 0.1076, 0.2084, 0.5472], ["H", "8f", 0.1182, 0.2182, 0.2683], ["H", "8f", 0.14, 0.2824, 0.8627], ["H", "8f", 0.1885, 0.3421, 0.0969], ["H", "8f", 0.2439, 0.0795, 0.7168], ["H", "8f", 0.2348, 0.0487, 0.4502], ["Ga", "8f", 0.1893, 0.0711, 0.5733], ["C", "8f", 0.0847, 0.2637, 0.1685], ["C", "8f", 0.0972, 0.2996, 0.9327]], "relaxed_in": "r²SCAN+rVV10", "starting_structure": "a measured one from the Crystallography Open Database"}, "ground_state": {"method": "r²SCAN+rVV10", "program": "dft", "energy_above_hull_meV_per_atom": 162, "magnetic_order": "none"}, "notes_on_the_results": {"notes": ["HSE06 puts the conduction bottom at zone-boundary point k = (1, 0, 0), so the electrons' masses may differ from these.", "HSE06 puts the valence top at Γ, so the holes' masses may differ from these.", "The remaining notes are on the crystal's structure and ground state.", "Its volume ends 8% smaller than in the measured structure from which it began. The calculation leaves out thermal and zero-point expansion."], "on_the_method": {"known_error": "We have no test on crystals of molecules or on bands as narrow as its holes', whose masses depend strongly on the functional, and whose real carriers often hop as small polarons."}}, "run_times": {"this_property": ["r²SCAN+rVV10 single point with band energies, 7 runs (56 atoms, 24 k-points): from 6 s (bands at 2 k-points) to 35 s (bands at 320 k-points) on 16 vCPUs (AMD EPYC), summing to 2.5 min.", "BoltzTraP2, band interpolation and Boltzmann transport (56 atoms, 8 bands, 530 irreducible k-points): 16 s on 4 vCPUs (AMD EPYC).", "Together these used 41 vCPU-minutes."]}}